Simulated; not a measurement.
{"formula": "Ca3Pd", "space_group": "Cmcm", "property": "plasma frequency and Fermi velocity", "method": {"name": "r²SCAN", "program": "The DFT code and BoltzTraP2 26.3.1", "known_error": "In our tests on 28 metals, its plasma frequencies missed the measured ones by 13% in the median and were mostly too high, most of all in the magnets Fe and FeSn, at 1.7 and 2.6 times the measured."}, "notes": ["BoltzTraP2 interpolated the bands from 2576 irreducible k-points. The sums over the Fermi surface are at 300 K, without spin–orbit coupling. The plasma frequency is Drude's, unscreened. All electrons are taken to have one mean free path λ, which isn't calculated. Correlations that make electrons heavier are left out."], "caution": "The crystal's structure or ground state is in some doubt; see the notes after the results.", "structure": {"cell": {"a": 4.058, "b": 12.953, "c": 9.639}, "sites": [["Ca", "4c", 0, 0.0812, 0.25], ["Ca", "8f", 0, 0.3528, 0.0676], ["Pd", "4c", 0, 0.7459, 0.25]], "relaxed_in": "r²SCAN", "starting_structure": "a calculated one from the Alexandria database"}, "values": {"plasma_frequency_eV": 2.8, "rms_fermi_velocity_1e5_m_per_s": 4.14, "resistivity_times_mean_free_path_1e-16_ohm_m2": 27.7, "lowest_plasma_frequency_eV": 2.25, "highest_plasma_frequency_eV": 3.29, "resistivity_times_mean_free_path_along_best_axis_1e-16_ohm_m2": 21.2, "resistivity_times_mean_free_path_along_worst_axis_1e-16_ohm_m2": 40.5}, "ground_state": {"method": "r²SCAN", "program": "dft", "energy_above_hull_meV_per_atom": 7, "magnetic_order": "none"}, "notes_on_the_results": {"notes": ["The plasma frequency is 3.29 eV along b, 2.77 along a and 2.25 along c, with a root mean square of 2.80. On their own k-mesh, these sums have 0.55 states per eV and atom at the Fermi level.", "The resistivity times λ is 21.2 × 10⁻¹⁶ Ω m² along b, 27.5 along a and 40.5 along c, with a harmonic mean of 27.7.", "The remaining notes are on the crystal's structure and ground state.", "Another structure of this formula, one from the Materials Project in space group Pnma, lies 7 meV per atom below the crystal."]}, "run_times": {"this_property": ["r²SCAN single point with band energies (8 atoms, 160 k-points, bands at 66 k-points): 26 s on 4 vCPUs (AMD EPYC).", "r²SCAN single point with band energies, 9 runs (8 atoms, 160 k-points): from 8 s (bands at 168 k-points) to 32 s (bands at 1,288 k-points) on 16 vCPUs (AMD EPYC), summing to 2.6 min.", "BoltzTraP2, band interpolation and Boltzmann transport, 5 runs (8 atoms, 6 bands): from 4 s (66 irreducible k-points) to 44 s (2,576 irreducible k-points) on 4 vCPUs (AMD EPYC), summing to 65 s.", "Together these used 47 vCPU-minutes."]}}